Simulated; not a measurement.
{"formula": "Nb", "space_group": "Im-3m", "property": "dilute substitutional solute", "of": {"solute": "Ag"}, "method": {"name": "r²SCAN supercell, relaxed in a fixed cell and corrected for its strain", "program": "dft", "known_error": "In pure non-magnetic metals, plain r²SCAN missed 22 measured heats of solution by 0.13 eV on average and up to 0.5, 32 changes of volume by 0.6 Å³ and up to 3.8, with transition metals' the worst, and 18 bindings with a vacancy by 0.07 eV and up to 0.2, and all three heats at saturation were 0.3 to 0.7 eV too high."}, "notes": ["One atom of Ag took the place of one of Nb in a supercell of 54 atoms that repeats every 9.9 Å, and the atoms were relaxed in the fixed cell.", "No site between the atoms was calculated. Each relaxation kept its starting symmetry, so a lower form with less would have been missed. Zero-point motion and the entropy of vibrations are left out."], "structure": {"cell": {"a": 3.302}, "sites": [["Nb", "2a", 0, 0, 0]], "relaxed_in": "r²SCAN", "starting_structure": "a measured one from the Crystallography Open Database"}, "values": {"replaces": "Nb", "heat_of_solution_from_its_element_eV": 0.54, "heat_of_solution_at_saturation_eV": 0.54, "change_of_volume_Å3_per_solute_atom": -1.4, "strongest_binding_with_a_neighbouring_vacancy_eV": 0.3}, "ground_state": {"method": "r²SCAN", "program": "dft", "energy_above_hull_meV_per_atom": 0, "magnetic_order": "none"}, "notes_on_the_results": {"notes": ["Its heat of solution is 0.54 eV, counted from fcc Ag (space group Fm-3m). None of the compounds of Ag that were calculated would form first, so the heat at saturation is the same. The higher that is, the less dissolves.", "Relaxing moves the nearest atoms: 14 Nb by 0.02 Å outwards on average. By the cell's stress and the host's bulk modulus, each atom of Ag would shrink the crystal by 1.4 Å³, or 8% of a mean atom's volume. The Ag has next to no moment.", "Its binding energy with a vacancy of Nb at 3.30 Å is 0.30 eV, so they attract. There the Ag moves 0.04 Å away from the empty site. With other neighbours it is 0.22 eV for Nb at 2.86 Å. Each is counted from the solute and the vacancy in cells of their own, with every cell corrected for its strain."]}, "run_times": {"this_property": ["Choice of a supercell: 4 s on 16 vCPUs (AMD EPYC).", "r²SCAN single point, 3 runs (1 atom, 6,912 k-points): 3 to 5 s each on 4 vCPUs (AMD EPYC), summing to 12 s.", "r²SCAN single point, 8 runs: from 22 s (54 atoms, 3×3×3 k-mesh, spin-polarised) to 95 s (53 atoms, 128 k-points) on 16 vCPUs (AMD EPYC), summing to 7.1 min.", "r²SCAN relaxation in a fixed cell, 8 runs (3×3×3 k-mesh): from 15 s (54 atoms, 4 steps) to 69 s (53 atoms, 7 steps) on 16 vCPUs (AMD EPYC), summing to 4.5 min.", "Together these used 3.1 vCPU-hours.", "Its runs, timed or not, include those on the perfect crystal, but not any shared ones behind its elements' energies and its competing phases."]}}